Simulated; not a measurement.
{"material": "amorphous SiO₂/largely crystalline HfO₂ with an oxide layer of 50% Sn and 50% Sr", "family": "dipole layers between amorphous silica and largely crystalline hafnia", "design": {"dopant": "Sr", "codopant": "Sn", "share": 50}, "added_cations_1e14_per_cm2": {"Sn": 3.63, "Sr": 3.63}, "method": "Learned potentials made this structure. NEP89 quenched the two films, and PET-MAD relaxed them, and then, with every mass set to 25 u, melted the middle of the stack at 5000 K, held it at 3200 K for 4.5 ps, cooled it to 1400 K in 9 ps and then to 100 K, and relaxed it. r²SCAN at 500 eV (PAW, Γ point, dipole correction) then relaxed it for up to 12 steps, towards 0.12 eV/Å. Atoms tagged 0 stayed where the potentials put them, and those tagged 2 moved as one body. The undoped stacks' and crystalline oxides' values were calculated beforehand in the DFT code, with the same PAW files. A threshold shift is the vacuum step of a blank, which is the same stack with a layer of HfO₂, less this stack's.", "check_against_measurements": "This method missed its check: for six elements, differences between mean shifts were 0.32 V off, where 0.25 was allowed and predicting no change gives 0.44. That supports a large change's direction, and not its size. The other quantities are unchecked. No measured shift was compared for Sn. Measured with Sr alone, in other stacks: the most negative of five caps of unknown dose (Kirsch et al., Applied Physics Letters, 2008), whose shifts were 0.25 to 0.6 V in size (Sivasubramani et al., VLSI Symposium 2007).", "limits": "There is no silicon channel, gate metal or fixed charge, and the layer was put at the interface by hand. The potentials have no explicit long-range electrostatics. PET-MAD's energies favour large dipoles more than r²SCAN's do, so it probably exaggerates differences between layers. The slab's free faces can set its gap. The melt's height is fixed by an assumed volume for each oxide, which the added thickness mostly repeats.", "note": "This is one small glass. Its step scatters from glass to glass by 0.6 to 1.2 V, depending on the layer, so only the mean of many is a prediction. A state's shares are as the DFT code divides it among the atoms, and another division would give other shares.", "zero_of_the_shifts": "The blank only adds HfO₂ to HfO₂, which should shift nothing, yet its vacuum step lies 0.26 ± 0.05 V from that of the stack with no layer, for an unknown cause. So the zero of these shifts is unsure by about that much, and those from the blank were mostly more negative than the measured ones.", "threshold_shift_of_all_cells_V": {"mean": -0.624, "standard_error": 0.077, "cells": 123, "mean_from_the_stack_with_no_layer": -0.378}, "r2SCAN": {"vacuum_step_hafnia_less_silica_eV": -2.143, "slab_gap_eV": 1.222, "highest_filled_state_shares": {"O": 0.95, "Si": 0.04, "Hf": 0.0, "Sr": 0.01, "Sn": 0.0}, "lowest_empty_state_shares": {"O": 0.51, "Si": 0.0, "Hf": 0.04, "Sr": 0.01, "Sn": 0.44}, "threshold_shift_V": 0.642, "largest_force_left_eV_per_angstrom": 0.239, "dopants": {"Sn": {"effective_coordination_number": 4.43, "oxygen_bond_angstrom": 1.999, "share_of_its_oxygens_on_Si": 0.33, "share_of_its_oxygens_on_Hf": 0.53}, "Sr": {"effective_coordination_number": 6.05, "oxygen_bond_angstrom": 2.514, "share_of_its_oxygens_on_Si": 0.48, "share_of_its_oxygens_on_Hf": 0.57}}, "Si_O_Si_bridges": 44, "oxygens_on_one_Si": 9, "O_O_bonds": 0}, "structure_from_the_learned_potentials": {"cell_angstrom": [10.5, 10.5, 29.0], "elements": "O Si O O O O Si O O O Si O O O Si O O Si O Si O Si O O O Si O Si Si O Si Si O O O O Si O O O O O Si O O O O O Si Si Si Si O O O O O O O O Si O O Si Si Si O O Si O Si O O Hf O Hf Hf Hf Hf O Hf O Hf Hf O O Hf O Hf O Hf O Hf O O Hf O O O Hf O Hf O O O O O O O O O O Hf O O O O O O O O O O O Hf Hf Hf O Hf O O Hf O O O O Hf O Hf O Hf O O O Sr Sr O O O Sn Sn O O Sn O Sr O O Sr O O O Sn O", "tags": "01010000100110100100010101110100001000111101111011010101101111101001001111221122122112121211222211111221222112212122211112221221111212111222212111111111111111111111", "positions_angstrom": [[2.121, 7.28, 5.097], [6.658, 9.004, 9.752], [10.264, 1.556, 7.832], [4.485, 3.899, 13.287], [2.691, 8.242, 7.586], [8.355, 8.876, 6.651], [4.831, 10.38, 5.98], [0.05, 10.174, 5.871], [10.074, 3.599, 11.709], [6.27, 8.581, 8.219], [0.687, 0.964, 6.608], [3.899, 9.737, 12.214], [1.355, 2.909, 9.892], [10.127, 7.461, 5.468], [3.206, 8.666, 13.181], [0.096, 8.623, 7.884], [5.405, 4.219, 6.246], [4.722, 5.402, 10.007], [1.073, 3.748, 7.436], [0.381, 2.865, 8.591], [3.674, 9.359, 5.402], [8.845, 3.602, 10.636], [3.021, 3.514, 5.574], [7.696, 10.24, 10.12], [0.8, 4.905, 5.113], [8.474, 5.977, 14.061], [7.812, 6.674, 12.746], [3.79, 3.281, 12.009], [0.868, 6.426, 5.68], [4.19, 3.955, 10.537], [1.425, 3.586, 5.861], [3.498, 0.993, 8.203], [4.831, 1.484, 5.506], [4.603, 10.494, 7.573], [7.534, 3.817, 16.407], [6.742, 6.724, 6.489], [9.913, 8.779, 6.421], [4.023, 2.496, 7.805], [3.493, 0.694, 9.759], [1.212, 5.464, 10.945], [8.226, 0.247, 12.76], [7.988, 2.273, 10.944], [6.857, 8.356, 6.733], [3.497, 6.445, 10.082], [4.196, 7.847, 14.154], [9.506, 3.556, 9.15], [5.756, 5.905, 11.14], [1.055, 6.288, 7.299], [2.128, 6.787, 10.85], [7.303, 6.333, 11.242], [1.317, 7.613, 8.189], [7.518, 0.771, 11.393], [0.813, 2.128, 5.458], [6.432, 2.387, 14.791], [2.126, 0.716, 7.351], [3.76, 1.67, 11.917], [5.932, 0.872, 11.69], [6.137, 9.443, 5.737], [9.123, 2.154, 14.843], [1.328, 7.686, 9.789], [4.472, 0.269, 11.061], [8.096, 5.028, 10.695], [2.366, 7.508, 12.293], [5.452, 5.758, 6.86], [7.855, 3.163, 14.967], [3.242, 7.932, 6.068], [4.287, 6.706, 6.253], [5.23, 9.466, 10.274], [4.372, 2.923, 6.262], [5.309, 5.519, 8.466], [1.081, 3.874, 11.214], [7.424, 7.688, 10.373], [8.068, 4.415, 13.946], [6.015, 2.995, 19.808], [2.498, 3.313, 21.882], [4.248, 4.727, 22.368], [5.455, 3.341, 16.457], [9.429, 3.067, 19.703], [4.248, 9.974, 22.382], [6.002, 5.839, 22.088], [6.029, 8.219, 19.74], [9.497, 3.309, 21.886], [0.748, 4.724, 22.368], [2.507, 8.241, 19.79], [0.826, 4.47, 20.313], [2.498, 0.587, 22.086], [9.466, 8.32, 19.76], [4.247, 8.6, 23.853], [0.639, 0.468, 18.563], [7.744, 3.352, 23.841], [4.255, 0.384, 18.394], [9.483, 1.618, 18.147], [9.499, 2.058, 23.47], [2.497, 8.561, 21.898], [4.244, 3.355, 23.839], [0.749, 9.973, 22.382], [2.42, 4.298, 18.226], [7.81, 7.229, 19.77], [1.57, 7.594, 15.83], [0.833, 5.648, 18.655], [7.663, 1.838, 19.785], [7.75, 4.725, 22.371], [0.748, 6.159, 23.899], [7.806, 9.738, 20.206], [4.248, 0.916, 23.898], [5.995, 3.315, 21.884], [5.996, 8.562, 21.898], [4.271, 1.886, 19.942], [7.754, 4.321, 20.25], [0.749, 0.915, 23.9], [0.751, 3.353, 23.839], [7.54, 10.348, 16.195], [2.498, 7.306, 23.477], [4.164, 4.467, 20.243], [7.754, 6.159, 23.902], [9.498, 0.582, 22.09], [6.0, 0.587, 22.088], [4.116, 10.06, 16.41], [2.521, 6.82, 18.286], [2.459, 1.616, 18.218], [0.737, 9.718, 20.247], [9.499, 5.837, 22.084], [9.496, 8.558, 21.897], [4.248, 6.16, 23.897], [4.231, 5.699, 18.469], [7.747, 9.972, 22.384], [5.998, 2.063, 23.469], [0.675, 7.16, 20.037], [2.518, 3.018, 19.804], [6.025, 9.672, 18.33], [9.841, 4.344, 18.243], [2.499, 2.063, 23.467], [4.152, 9.715, 20.138], [2.497, 5.839, 22.083], [9.481, 9.618, 18.226], [5.837, 1.715, 17.89], [7.779, 0.374, 18.314], [7.748, 0.914, 23.903], [9.5, 7.305, 23.477], [0.748, 8.6, 23.853], [6.0, 7.308, 23.479], [4.269, 7.164, 20.077], [7.743, 8.599, 23.855], [5.733, 7.035, 18.043], [3.132, 5.602, 14.392], [5.888, 8.326, 15.995], [7.992, 6.83, 15.415], [4.464, 5.128, 16.38], [2.318, 9.524, 18.209], [8.751, 0.235, 14.685], [10.067, 7.511, 15.748], [10.093, 6.146, 14.256], [2.335, 9.714, 14.078], [1.811, 2.594, 16.331], [0.708, 1.952, 20.001], [7.813, 5.641, 17.902], [1.02, 0.512, 16.417], [3.802, 2.337, 15.93], [4.608, 1.01, 14.096], [9.948, 6.997, 17.698], [9.93, 9.205, 14.767], [5.767, 4.251, 18.311], [2.235, 9.454, 16.052], [2.175, 3.599, 12.344]]}, "structure_after_r2SCAN": {"cell_angstrom": [10.5, 10.5, 29.0], "elements": "O Si O O O O Si O O O Si O O O Si O O Si O Si O Si O O O Si O Si Si O Si Si O O O O Si O O O O O Si O O O O O Si Si Si Si O O O O O O O O Si O O Si Si Si O O Si O Si O O Hf O Hf Hf Hf Hf O Hf O Hf Hf O O Hf O Hf O Hf O Hf O O Hf O O O Hf O Hf O O O O O O O O O O Hf O O O O O O O O O O O Hf Hf Hf O Hf O O Hf O O O O Hf O Hf O Hf O O O Sr Sr O O O Sn Sn O O Sn O Sr O O Sr O O O Sn O", "tags": "01010000100110100100010101110100001000111101111011010101101111101001001111221122122112121211222211111221222112212122211112221221111212111222212111111111111111111111", "positions_angstrom": [[2.121, 7.28, 5.097], [6.63, 8.905, 9.754], [10.264, 1.556, 7.832], [4.504, 3.883, 13.296], [2.691, 8.242, 7.586], [8.355, 8.876, 6.651], [4.831, 10.38, 5.98], [0.05, 10.174, 5.871], [10.055, 3.393, 11.75], [6.27, 8.581, 8.219], [0.687, 0.964, 6.608], [3.65, 9.628, 12.092], [1.372, 2.853, 9.884], [10.127, 7.461, 5.468], [2.981, 8.517, 13.024], [0.096, 8.623, 7.884], [5.405, 4.219, 6.246], [4.681, 5.256, 9.959], [1.073, 3.748, 7.436], [0.381, 2.865, 8.591], [3.674, 9.359, 5.402], [8.806, 3.469, 10.68], [3.021, 3.514, 5.574], [7.651, 10.145, 10.129], [0.8, 4.905, 5.113], [8.213, 5.681, 13.937], [7.639, 6.538, 12.704], [3.845, 3.196, 12.019], [0.868, 6.426, 5.68], [4.344, 3.766, 10.537], [1.425, 3.586, 5.861], [3.498, 0.993, 8.203], [4.831, 1.484, 5.506], [4.603, 10.494, 7.573], [7.068, 3.659, 16.132], [6.742, 6.724, 6.489], [9.913, 8.779, 6.421], [4.023, 2.496, 7.805], [3.508, 0.67, 9.759], [0.936, 5.37, 10.906], [8.201, 0.052, 12.748], [7.919, 2.153, 10.995], [6.857, 8.356, 6.733], [3.304, 6.088, 10.028], [3.99, 7.812, 14.067], [9.5, 3.496, 9.211], [5.639, 5.906, 11.081], [1.055, 6.288, 7.299], [1.979, 6.585, 10.766], [7.211, 6.22, 11.167], [1.317, 7.613, 8.189], [7.459, 0.64, 11.407], [0.813, 2.128, 5.458], [6.168, 2.036, 14.614], [2.126, 0.716, 7.351], [3.731, 1.586, 11.979], [5.874, 0.684, 11.753], [6.137, 9.443, 5.737], [8.865, 1.978, 14.876], [1.305, 7.637, 9.787], [4.423, 0.151, 11.032], [8.006, 4.874, 10.733], [2.259, 7.263, 12.225], [5.452, 5.758, 6.86], [7.528, 2.907, 14.771], [3.242, 7.932, 6.068], [4.287, 6.706, 6.253], [5.193, 9.31, 10.323], [4.372, 2.923, 6.262], [5.309, 5.519, 8.466], [1.028, 3.776, 11.198], [7.418, 7.575, 10.323], [7.792, 4.134, 13.734], [5.574, 2.662, 19.573], [2.064, 2.888, 21.672], [3.815, 4.302, 22.158], [5.081, 3.132, 16.167], [8.964, 2.639, 19.515], [3.814, 9.55, 22.171], [5.569, 5.414, 21.878], [5.639, 7.892, 19.556], [9.063, 2.884, 21.676], [0.314, 4.3, 22.158], [2.068, 7.793, 19.578], [0.48, 4.041, 20.075], [2.064, 0.162, 21.875], [9.059, 7.877, 19.609], [3.813, 8.176, 23.643], [0.217, 0.016, 18.454], [7.31, 2.927, 23.631], [3.954, 0.018, 18.225], [9.115, 1.199, 17.964], [9.065, 1.634, 23.26], [2.064, 8.136, 21.688], [3.811, 2.93, 23.629], [0.316, 9.548, 22.171], [1.653, 3.599, 17.706], [7.383, 6.835, 19.61], [1.284, 7.218, 15.616], [0.355, 5.217, 18.453], [7.163, 1.446, 19.442], [7.316, 4.3, 22.161], [0.314, 5.734, 23.689], [7.395, 9.335, 19.99], [3.815, 0.491, 23.688], [5.562, 2.89, 21.674], [5.562, 8.137, 21.688], [3.882, 1.49, 19.804], [7.312, 3.895, 20.037], [0.315, 0.49, 23.69], [0.317, 2.929, 23.629], [7.256, 10.052, 16.009], [2.065, 6.881, 23.267], [3.631, 4.07, 19.911], [7.32, 5.734, 23.692], [9.064, 0.157, 21.88], [5.567, 0.162, 21.878], [3.598, 9.848, 16.278], [2.096, 6.241, 18.14], [2.117, 1.089, 18.113], [0.32, 9.281, 20.063], [9.066, 5.412, 21.874], [9.063, 8.134, 21.687], [3.814, 5.735, 23.687], [3.94, 5.416, 18.244], [7.313, 9.548, 22.173], [5.565, 1.638, 23.259], [0.255, 6.718, 19.859], [2.101, 2.579, 19.666], [5.663, 9.361, 18.097], [9.35, 3.925, 18.08], [2.065, 1.639, 23.257], [3.698, 9.297, 19.88], [2.063, 5.414, 21.873], [9.108, 9.187, 18.045], [5.198, 1.507, 17.543], [7.469, -0.072, 18.103], [7.315, 0.489, 23.693], [9.066, 6.88, 23.267], [0.315, 8.176, 23.643], [5.566, 6.883, 23.269], [3.886, 6.799, 19.848], [7.31, 8.174, 23.645], [5.373, 6.762, 17.814], [2.897, 5.481, 14.142], [5.636, 8.067, 15.79], [7.733, 6.542, 15.302], [3.998, 4.854, 16.227], [1.658, 9.0, 17.905], [8.623, 0.036, 14.664], [9.778, 7.157, 15.631], [9.83, 5.776, 14.177], [1.978, 9.491, 13.878], [1.657, 2.081, 16.412], [0.302, 1.519, 19.821], [7.425, 5.319, 17.733], [0.608, 0.439, 16.132], [3.263, 2.275, 15.409], [4.393, 0.578, 14.035], [9.576, 6.596, 17.547], [9.846, 9.026, 14.985], [5.4, 3.957, 18.071], [1.763, 9.138, 15.804], [2.224, 3.655, 12.269]]}, "run_times": ["melt and quench of 2 cells with the learned potential PET-MAD, 64 runs (164 atoms): 2,154 to 6,388 s each on 4 vCPUs (AMD EPYC, Intel Xeon).", "r²SCAN relaxation, 127 runs (164 atoms): 113 to 1,072 s each on 16 vCPUs (AMD EPYC, Intel Xeon).", "HSE06 single point, 3 runs (164 atoms): 432 to 1,224 s each on 16 vCPUs (AMD EPYC, Intel Xeon)."]}